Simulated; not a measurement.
{"property": "binding of a point defect to a dislocation", "host": "GaP", "host_structure": "zinc-blende", "dislocation": "90° Shockley partial", "burgers_vector": "1/6⟨112⟩, 2.23 Å long", "line": "⟨110⟩", "glide_plane": "{111}", "core": "Ga core", "form": "glide set, with the double-period reconstruction", "defect": "Zn in place of Ga", "series": ["Substitutes for Ga, and its vacancy, at the 90° Shockley partial (Ga core; double period) in GaP, by defect", "Zn in place of Ga at the dislocations of GaP, by dislocation"], "definition": "The defect's energy in the perfect crystal less that at its best place found at the core, each over the same cell without it, so that a positive value means attraction. The defect is defined by the atoms added and removed, and may take any shape. The main value has the Fermi level at the middle of each method's own gap, and on each side the charge that HSE06 makes stable there, among those found. The cores' own bands keep their filling.", "cell": "A periodic cell of 576 atoms, 15.4 Å long along the line, has two straight dislocations of opposite sign, joined by a ribbon of intrinsic stacking fault. Each lies 19 Å from the nearest other, and the cell was strained to cancel its mean stress, except along the line. The two cores are chemically unlike, and can carry opposite charges, which shifts each one's electrostatic potential. One dislocation takes the defect.", "method": "Plane-wave PAW DFT in our DFT code, at 0 K, with no vibrations or spin–orbit coupling. Every run has a cutoff of 330 eV (the middle of its fade, and below the program's default for many elements) and Gaussian smearing of 0.01 eV. r²SCAN relaxed the structures, at its own lattice. The values in HSE06 and a dielectric-dependent r²SCAN hybrid (10.7% exact exchange, which is 1/ε∞ in r²SCAN) are single points on those. Each supercell's energy follows our DFT code's search for lower electronic states, magnetic ones included. The reference is a perfect supercell of 576 atoms with the same length along the line. Forces are under 0.02 eV/Å, at the k-point (¼, ¼, ¼). Charged cells have Kumagai and Oba's correction, with r²SCAN's static permittivity (a mean of 11.4), and the two cells are aligned by the potential at the atoms farthest from the cores. A charge counts only where our own test finds its carriers bound to the defect, and not spread through the cell or along a core. A carrier that only a hybrid's own relaxation would trap is missed.", "search": "At the core the learned potential PET-MAD made 64 relaxations, from unlike sites and from random leaps. At each charge of the main search another learned potential relaxed 44 starts. DFT relaxed 29 structures: the lowest of those and some sites picked for their strain or bonding, and at other charges its own lowest and some with a bond opened, and some for their likeness to the crystal's best. The perfect crystal was searched likewise, with 3 in DFT.", "known_errors": "This kind of calculation missed its small check against measurements. In Si, r²SCAN binds neutral O 44% and neutral B 90% more strongly than measured, and neutral Au 53% more weakly, though measurements average over sites. A weaker check of sites, mostly against images of nitride alloys, passed with 9 of 10: in eight cases in GaN, AlN and diamond (four from one experiment) r²SCAN puts the solute on the observed side of the core, as its size alone would, and in GaN it picks the dislocation that gathers more Al, but not the one that gathers more Mg. Binding energies in other hosts, and the charge levels, are unchecked. In 15 repeats, a cell with 1.8 times the atoms changed r²SCAN's binding by 0.025 eV (3%) on average, and by up to 0.08 eV (20%) for a charged dopant in GaAs. In 5, a longer line changed it by 0.016 eV (1%) on average. In 29 random cases, two searches from different seeds, one twice as wide and neither with exchanges of atoms, gave main values within 0.05 eV in 25. For a vacancy and an interstitial in SiC they differed by 0.6 and 0.7 eV (19 and 66%). In 6 cases the energy at some charge differed by over 0.1 eV, so the other charges and the levels are less sure. On 67 bindings in 14 semiconductors, r²SCAN in VASP differed by 0.024 eV (2%) on average, and at most by 0.18 eV (43%), for Cu in InP. That leaves out five in which VASP ended in another spin state, and those in which it gave no value. In 58 tests of r²SCAN, PBEsol and RPBE on small cells, these settings gave forces within 0.5% of those at 600 eV with the default cores.", "doubts": ["A charged defect's binding here includes the electrostatic potential of a charged line, which depends on the distance to the other core, and in a real crystal on its screening.", "Some of these results are doubtful; see the notes after them."], "charge": {"at_the_core": 1, "in_the_perfect_crystal": -1}, "binding_energy_eV": {"r²SCAN": -0.11, "HSE06": 0.14, "dielectric-dependent r²SCAN hybrid": 0.01}, "agreement": "They disagree on the sign. They span 0.25 eV, or 288% of their mean size.", "by_charge": {"+3": {"r²SCAN at the core": "3 P at 2.27–2.30 Å, 0.0 μB, but not stable while the clean core is neutral, so the core itself may hold these carriers", "r²SCAN in the perfect crystal": "not calculated"}, "+2": {"r²SCAN at the core": "3 P at 2.28–2.31 Å, 1.0 μB, but not stable while the clean core is neutral, so the core itself may hold these carriers", "r²SCAN in the perfect crystal": "not calculated"}, "+1": {"r²SCAN at the core": "3 P at 2.27–2.28 Å, 0.0 μB", "r²SCAN in the perfect crystal": "leaves holes in a band"}, "0": {"r²SCAN at the core": "4 P at 2.38–2.42 Å, 1.0 μB", "r²SCAN in the perfect crystal": "leaves holes in a band"}, "−1": {"r²SCAN at the core": "4 P at 2.38–2.44 Å, 0.0 μB", "r²SCAN in the perfect crystal": "4 P at 2.35 Å, 0.0 μB", "binding_eV": {"r²SCAN": -0.08, "HSE06": -0.06}}}, "charge_levels": {"about": "Transitions between the charges that count, in eV above the perfect crystal's valence edge, so with no shallow, hydrogen-like ones. HSE06 has only the charges that r²SCAN makes stable in or near its gap, at the core or in the crystal. The core's are given only within the window in which the clean core stays neutral, as judged by the clean array's bands and by opening a bond to trap two carriers.", "r²SCAN": {"crystal's_gap": 1.85, "in_the_perfect_crystal": "none found", "window": [0.45, 1.27], "at_the_core": {"+1/−1": 0.91}, "binding_eV_with_the_Fermi_level_at_the_window's_ends": [0.84, -0.08]}, "HSE06": {"crystal's_gap": 2.23, "in_the_perfect_crystal": "none found", "window": [0.75, 1.72], "at_the_core": {"+1/−1": 1.21}, "binding_eV_with_the_Fermi_level_at_the_window's_ends": [0.87, -0.06]}}, "by_place": {"about": "r²SCAN's binding at each unlike place that it relaxed, with the charge −1 there and in the perfect crystal. It leaves out 4 where the defect didn't hold that charge or the other dislocation changed, which may be lower.", "columns": ["x from the core's middle (Å)", "y", "the clean site's volume (% over the crystal's)", "nearest atoms", "binding (eV)"], "rows": [[8.8, -8.9, 0.0, "4 P at 2.34–2.35 Å", 0.0, "between the dislocations"], [-0.2, -2.5, 7.1, "4 P at 2.38–2.44 Å", -0.08], [3.4, -2.6, 3.0, "4 P at 2.35–2.45 Å", -0.09], [-3.6, -2.5, 4.9, "4 P at 2.38–2.40 Å", -0.13], [2.1, 3.7, -3.0, "4 P at 2.32–2.35 Å", -0.41], [2.1, 3.8, -5.1, "4 P at 2.31–2.34 Å", -0.49]]}, "structures_in_r²SCAN": {"about": "Of the main states. Atoms are given in Å from the guest, with z along the line, and at the core y normal to {111}. The crystal's nearest neighbours are 2.36 Å apart. A Löwdin charge depends on its basis, and suits only a comparison of the two places.", "clean_core": {"period_ang": 7.71, "in_7.71_ang_of_line": {"rings_of_3_4_5_or_7_atoms": {"5": 4, "7": 8}, "atoms_without_their_four_usual_neighbours": {"Ga bonded to 1 Ga and 3 P": 4}}, "shortest_and_longest_bonds_ang": {"Ga–P": [2.31, 2.51], "Ga–Ga": [2.46, 2.46]}, "least_and_greatest_bond_angle_deg": [93, 137]}, "at_the_core": {"ang_from_the_core's_middle": 3.3, "side": "the extra half-plane's (compressed)", "clean_site's_Voronoi_volume_percent_over_the_crystal's": 5.8, "clean_site's_neighbours": {"Ga": 1, "P": 3}, "electron's_potential_energy_at_the_clean_site_over_the_far_atoms'_eV": 0.83, "nearest_atoms": "3 P at 2.27–2.28 Å", "ang_off_its_site": 0.52, "host_atoms_that_moved_over_0.3_bonds": 0, "Lowdin_charge_e": 1.24, "moment_added_to_the_cell_muB": 0.0, "charge_correction_eV": 0.06, "atoms": ["Zn 0.00 0.00 0.00", "P -0.12 2.27 -0.03", "P 0.64 -1.03 -1.93", "P 0.63 -1.03 1.94", "Ga 2.88 -0.24 1.92", "Ga 2.89 -0.24 -1.95", "Ga -3.20 0.01 1.73", "Ga 2.10 2.97 -0.02", "Ga -1.13 3.03 1.92", "Ga -1.14 2.98 -2.00", "Ga 0.25 -3.36 1.90", "Ga 0.26 -3.35 -1.92", "Ga -0.29 -0.24 -3.89", "Ga -0.32 -0.21 3.89", "P -3.84 -0.95 -0.26", "P 3.96 -1.04 -0.01"]}, "in_the_perfect_crystal": {"nearest_atoms": "4 P at 2.35 Å", "ang_off_its_site": 0.0, "host_atoms_that_moved_over_0.3_bonds": 0, "Lowdin_charge_e": 1.29, "moment_added_to_the_cell_muB": 0.0, "charge_correction_eV": 0.07, "atoms": ["Zn 0.00 0.00 0.00", "P 1.11 -0.78 1.92", "P 1.11 -0.78 -1.92", "P 0.00 2.35 0.00", "P -2.22 -0.78 0.00", "Ga 0.02 -0.01 3.83", "Ga 2.19 3.15 0.00", "Ga 1.12 -3.12 1.94", "Ga 0.02 -0.01 -3.84", "Ga -2.24 -3.12 0.00", "Ga 3.31 -0.02 1.94", "Ga -1.10 3.15 1.90", "Ga 1.12 -3.12 -1.94", "Ga -1.10 3.15 -1.90", "Ga -3.33 -0.01 1.90", "Ga 3.31 -0.01 -1.94", "Ga -3.33 -0.01 -1.90"]}}, "notes_on_the_results": {"doubts": ["r²SCAN's value is between the two unlike charges that HSE06 makes stable. Between its own stable charges it's -0.08 eV."]}, "run_times": ["r²SCAN relaxation of the host alone in the dipole's cell, with a search for lower electronic states, in our DFT code (576 atoms): 44 s on one H200.", "a search of a defect's sites and shapes, with the learned potential PET-MAD, 2 runs (576 atoms): 125 to 213 s each on 16 vCPUs (AMD EPYC, Intel Xeon).", "r²SCAN relaxation of the defect in the dipole's cell, with a search for lower electronic states, in our DFT code, 9 runs (576 atoms): 43 to 147 s each on one H100.", "r²SCAN relaxation of the defect in the dipole's cell, with a search for lower electronic states, in our DFT code, 20 runs (576 atoms): 40 to 148 s each on one H200.", "relaxations with a learned potential, and not DFT, 8 runs (576 atoms): 4 to 21 s each on one shared H100.", "r²SCAN relaxation of the host after the guest has left, in the dipole's cell, with a search for lower electronic states, in our DFT code (576 atoms): 68 s on one H200.", "HSE06 single point of the defect in the dipole's cell, with a search for lower electronic states, in our DFT code (576 atoms): 95 s on one H100.", "HSE06 single point of the host alone in the dipole's cell, with a search for lower electronic states, in our DFT code (576 atoms): 79 s on one H200.", "HSE06 single point of the defect in the dipole's cell, with a search for lower electronic states, in our DFT code, 2 runs (576 atoms): 78 to 81 s each on one H200.", "r²SCAN relaxation of carriers that the clean core traps, in the dipole's cell, with a search for lower electronic states, in our DFT code, 2 runs (576 atoms): 54 to 75 s each on one H200.", "HSE06 single point of carriers that the clean core traps, in the dipole's cell, with a search for lower electronic states, in our DFT code (576 atoms): 81 s on one H200.", "dielectric-dependent r²SCAN hybrid single point of the defect in the dipole's cell, with a search for lower electronic states, in our DFT code (576 atoms): 119 s on one H100.", "dielectric-dependent r²SCAN hybrid single point of the host alone in the dipole's cell, with a search for lower electronic states, in our DFT code (576 atoms): 105 s on one H200.", "r²SCAN relaxation of the host alone in the perfect supercell, with a search for lower electronic states, in our DFT code (576 atoms): 35 s on one H200.", "r²SCAN relaxation of the defect in the perfect supercell, with a search for lower electronic states, in our DFT code (576 atoms): 40 s on one H100.", "r²SCAN relaxation of the defect in the perfect supercell, with a search for lower electronic states, in our DFT code, 2 runs (576 atoms): 55 to 92 s each on one H200.", "HSE06 single point of the defect in the perfect supercell, with a search for lower electronic states, in our DFT code (576 atoms): 83 s on one H200.", "HSE06 single point of the host alone in the perfect supercell, with a search for lower electronic states, in our DFT code (576 atoms): 79 s on one H200.", "dielectric-dependent r²SCAN hybrid single point of the defect in the perfect supercell, with a search for lower electronic states, in our DFT code (576 atoms): 113 s on one H200.", "dielectric-dependent r²SCAN hybrid single point of the host alone in the perfect supercell, with a search for lower electronic states, in our DFT code (576 atoms): 112 s on one H200."]}